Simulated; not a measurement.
{"formula": "KCdPdF6", "space_group": "Imma", "property": "orbital make-up of the electronic states", "method": {"name": "r²SCAN, with Löwdin's projections of the states", "program": "our DFT code", "known_error": "In our tests on 61 crystals, our DFT code and VASP agreed within 0.05 eV on a centre and 1 point on a share nine times in ten, but another choice of orbitals often changes a share by 10 to 60% of itself, and typically moves a centre by 0.1 eV, or by 0.3 for an early metal's d and 0.7 for a metal's p."}, "notes": ["Our DFT code projects the states on free atoms' orbitals, made orthogonal by Löwdin's method, and our own script averages over energy, so counts and shares are approximate.", "A shell's centre is the mean energy of the middle 80% of its filled states, over all its element's atoms, and its marks are the means around their 10% and 90% points. Its count includes its share of the bonds, so a formally empty shell has one too.", "What a shell has below the lowest energy that is counted, as in the 2s bands of N, O and F, is left out, so its count can be short.", "In our tests against measurement (in arXiv:1505.05245 and arXiv:2007.11150), r²SCAN put the d states of Zn and Cd 1.6 to 3.2 eV too high.", "Energies are from the valence-band top, and states are counted down to −12 eV, or −17 for K 3p and Cd 4d. A shell may have gaps between its marks, so its centre is a mean and needn't be a level. Weight in a distant band can pull a mark far out, and the centre too.", "The shares of the highest filled and the lowest empty state are means over any states that are degenerate with them. Those within 0.3 eV can differ, since a flatter band nearby can outweigh that state.", "The rest of the states lies in shells that aren't named, such as most elements' outer s, or in no orbital, as between the atoms. Most metals' empty p shells aren't projected on, so their neighbours' counts and shares take in part of that weight.", "The remaining notes are on the crystal's structure and ground state.", "r²SCAN can choose the wrong magnetic order, or give one to a crystal that really has none."], "caution": "The crystal's structure or ground state is in some doubt; see the notes after the results.", "structure": {"cell": {"a": 7.123, "b": 7.625, "c": 10.198}, "sites": [["K", "4e", 0, 0.25, 0.6542], ["Cd", "4c", 0.25, 0.25, 0.25], ["Pd", "4a", 0, 0, 0], ["F", "4e", 0, 0.25, 0.0954], ["F", "4e", 0, 0.25, 0.3696], ["F", "16j", 0.1929, 0.0364, 0.8668]], "relaxed_in": "r²SCAN", "starting_structure": "a calculated one from the Alexandria database"}, "values": {"filled_shells": {"K 3p": {"electrons_per_atom": 6.0, "centre_eV": -11.35, "lower_mark_eV": -11.4, "upper_mark_eV": -11.3}, "Cd 4d": {"electrons_per_atom": 10.0, "centre_eV": -6.66, "lower_mark_eV": -7.2, "upper_mark_eV": -4.6}, "Pd 4d": {"electrons_per_atom": 7.9, "centre_eV": -2.94, "lower_mark_eV": -6.1, "upper_mark_eV": -0.7}, "F 2p": {"electrons_per_atom": 5.7, "centre_eV": -3.65, "lower_mark_eV": -6.0, "upper_mark_eV": -1.9}}, "shares_within_0.3_eV_of_the_valence_band_top_percent": {"Pd 4d": 54, "F 2p": 40, "the rest": 5}, "shares_within_0.3_eV_of_the_conduction_band_bottom_percent": {"Pd 4d": 61, "F 2p": 34, "the rest": 5}, "shares_of_the_highest_filled_state_percent": {"Pd 4d": 51, "F 2p": 44, "the rest": 5}, "shares_of_the_lowest_empty_state_percent": {"Pd 4d": 56, "F 2p": 39, "the rest": 5}}, "ground_state": {"method": "r²SCAN", "program": "our DFT code", "energy_above_hull_meV_per_atom": 53, "magnetic_order": "antiferromagnetic"}, "notes_on_the_results": {"notes": ["The highest energy at which K 3p holds most of the states is −11.23 eV, and the next band begins 3.75 eV above that.", "The remaining notes are on the crystal's structure and ground state.", "Without a U, the gap in r²SCAN of a compound with moments on an open d shell can be several times too narrow."]}, "run_times": {"this_property": ["Our DFT code, r²SCAN single point with density of states (36 atoms, 48 k-points, 384-point k-mesh for the density of states, spin-polarised): 5.1 min on 16 vCPUs (Intel Xeon)."]}}